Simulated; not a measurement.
{"film": "amorphous In–Ga–Zn oxide (In:Ga:Zn = 4:2:3)", "defect": "one added H", "method": "Plane-wave PAW DFT in VASP 6.6.1, with the potentials In_d, Ga_d_GW, Zn, O and H, at 450 eV, in a periodic amorphous cell of about 72 metal atoms, made self-consistent at the one k-point (¼, ¼, ¼). Each run begins with a rough one in PBEsol, which in a charged cell gives a BRMIX warning, as it starts from neutral atoms. Every run is a single point at a structure that r²SCAN relaxed in our DFT code, in a cell that a learned potential had quenched. A defect's structure is a minimum from a search about one site. It needn't be the lowest there, nor its charge the stable one. The cell has one defect for about 100 O, and a uniform background cancels any charge. Its O are matched to the perfect film's by the least movement, which also names any vacant site, and a distance from the defect is from the nearest of that site and its H. The O K edge is the absorption of X-rays by one O's 1s electron, in the dipole approximation, as the mean of three polarisations. The cell is made self-consistent, without spin, with a whole 1s electron or half of one taken from that O and from the cell, in the meta-GGA r²SCAN or LAK. With that density held, the empty levels are found at four special k-points. A line's energy is its level, plus the cost in total energy of the whole hole in the same functional, plus one constant for each method, which puts crystalline ZnO's highest peak at 537.6 eV, the median of seven published spectra, which span 1.1 eV. Lines are Gaussians, 1 eV wide at half height, and there are no vibrations or excitations of a second electron. Everything is for 528 to 548 eV. The edge is where the cross-section first reaches 0.25 Mb, the mean energy is weighted by it, and a peak is a maximum that stands out by 3% of the highest. An initial-state shift is the depth of r²SCAN's 1s level with no hole, less the mean in the perfect cell. For that, the levels of the half of the atoms that lie furthest from the defect are aligned with the perfect cell's. The O is the hydroxyl's, or at a vacancy the one within 4 Å whose level the vacancy changes most, up or down. It's compared with the O at the same site of the perfect film. A film's spectrum would be the mean over all its O. The initial-state shifts aren't corrected for the charged defect's periodic images or background. In, Ga and Zn count as bonded to O within 2.65, 2.35 and 2.5 Å, and to H within 2.45, 2.2 and 2.25, and H to O within 1.3.", "film's_making": "The film is modelled by 6 cubic, periodic and stoichiometric cells of 168 atoms, with no surface and no hydrogen of their own. A learned potential cooled each from a melt, at 10 K/ps from 1,900 to 700 K, at no pressure. 2 more of this film's cells were dropped for beginning to crystallise. r²SCAN relaxed the cells to zero pressure, though a cube keeps a shear stress of about 1 GPa, and aged them: it put a vacancy (neutral, and +2) or a proton at each O, or a hydride beside each metal atom, relaxed, undid that and relaxed again, and kept any form that was over 0.04 eV lower with no O–O or metal–metal bond. A wider search can still find lower ones. A sputtered or ALD film isn't made so, and its structure may differ.", "known_errors": "At three sites in r²SCAN with a whole hole, a 3×3×3 mesh in place of the four k-points changed the cross-section by 1% on average, and moved the edge and peaks by at most 0.1 eV, though a faint peak can come or go. No larger cell was tried, and no second code has repeated a spectrum.", "lab_check": "Six measured peaks of crystalline β-Ga₂O₃, In₂O₃ and Mg(OH)₂ were compared with our nearest ones. On the scale that we had fixed beforehand, from the highest peaks of ZnO and MgO, r²SCAN's with a whole hole were 1.0 eV off on average, or 30% of the peaks' spacing, which misses our bar of 15%. That matched different peaks of MgO, so after seeing the spectra we set the scale here on ZnO alone. On it the miss is 0.5 eV (15%) with a whole hole in either functional, which is no fresh test. Half a hole does as well on the oxides, but gives no separate first peak in the hydroxide. The heights weren't checked, and we found no measured spectrum of a film like these or of a defect.", "series": "O K edges: added H atoms in amorphous In–Ga–Zn oxide (In:Ga:Zn = 4:2:3)", "cell": {"name": "cell 3, site 149", "atoms_with_no_defect": "In32 Ga16 Zn24 O96", "side_Å": 13.0, "film's_density_g/cm³": 6.04}, "charge": "+1", "hydrogen_is": "a hydroxyl", "atoms_within_4_Å_of_the_defect_or_described_below,_by_their_numbers_in_this_cell,_xyz_in_Å": "H 168: 0.00 0.00 0.00; O 166: -0.14 0.79 -0.58; O 135: 0.65 -1.34 0.83; Zn 69: 0.97 0.02 2.11; In 4: -1.15 -0.51 -2.24; In 17: 1.81 1.76 -0.52; Zn 55: -1.81 1.92 -0.05; O 149: 1.38 1.80 1.66; O 97: 2.55 -0.09 -1.43; In 7: 1.64 -2.40 -0.70; O 164: 0.47 -1.83 -2.40; O 126: -2.09 -1.98 -1.09; O 134: -2.55 0.89 -1.68; O 121: -3.02 0.51 1.03; In 8: -0.01 -3.02 1.95; In 30: -3.23 -1.64 0.61; Zn 62: 1.79 -0.19 -3.26; O 108: -0.05 -0.61 3.68; O 96: -2.00 -2.25 2.23; O 119: 0.08 0.55 -3.81; O 159: -1.17 3.66 0.76; O 124: 1.56 2.68 -2.43", "about_this_form": ["This form is a minimum in r²SCAN, but not in HSE06. Relaxing it in HSE06 in our DFT code led to another structure, with a move of 0.6 Å. All values here, HSE06's included, are at r²SCAN's structure.", "The film doesn't go back once this defect is undone, so its changes include a lasting rearrangement."], "O": "atom 166", "is": "a hydroxyl's O", "neighbours_(and_how_many_O_each_metal_has)": "Zn at 2.09 Å (5 O), In at 2.18 Å (6 O), In at 2.34 Å (6 O); H at 0.994 Å", "from_the_defect_Å": 0.99, "in_the_perfect_film": "Zn at 2.02 Å (5 O), Zn at 2.04 Å (4 O), In at 2.17 Å (6 O), In at 2.21 Å (5 O)", "moved_from_there_Å": 0.37, "initial-state_shift_in_r²SCAN_eV": 0.53, "of_which_the_change_from_the_perfect_film_eV": 0.62, "absorption_in_the_perfect_film": {"cross-section_in_Mb_at_every_0.5_eV_from_528_eV": {"r²SCAN, whole hole": "0.00 0.00 0.00 0.00 0.00 0.02 0.07 0.18 0.36 0.66 1.07 1.25 1.08 0.75 0.58 0.55 0.57 0.65 0.72 0.65 0.55 0.57 0.60 0.58 0.53 0.53 0.54 0.56 0.59 0.56 0.47 0.43 0.40 0.35 0.34 0.35 0.34 0.33 0.32 0.30 0.27", "r²SCAN, half a hole": "0.00 0.00 0.00 0.01 0.02 0.06 0.13 0.22 0.36 0.63 1.04 1.30 1.14 0.86 0.73 0.70 0.75 0.85 0.83 0.71 0.70 0.70 0.68 0.64 0.62 0.62 0.64 0.73 0.77 0.68 0.60 0.53 0.46 0.43 0.45 0.41 0.40 0.39 0.36 0.32 0.32", "LAK, whole hole": "0.00 0.00 0.00 0.00 0.01 0.03 0.09 0.20 0.41 0.76 1.13 1.19 0.97 0.69 0.56 0.53 0.55 0.63 0.68 0.60 0.53 0.56 0.57 0.55 0.52 0.53 0.52 0.53 0.56 0.54 0.47 0.42 0.39 0.35 0.34 0.34 0.32 0.33 0.32 0.29 0.27"}, "peaks_in_eV_(and_Mb)": {"r²SCAN, whole hole": "533.5 (1.25), 537.0 (0.72), 539.0 (0.60), 542.0 (0.59)", "r²SCAN, half a hole": "533.5 (1.30), 536.7 (0.87), 541.9 (0.77)", "LAK, whole hole": "533.3 (1.22), 537.0 (0.68), 538.9 (0.57), 542.1 (0.56)"}, "edge_eV": {"r²SCAN, whole hole": 531.73, "r²SCAN, half a hole": 531.61, "LAK, whole hole": 531.66}, "mean_energy_eV": {"r²SCAN, whole hole": 538.43, "r²SCAN, half a hole": 538.57, "LAK, whole hole": 538.37}}, "absorption_with_the_defect": {"cross-section_in_Mb_at_every_0.5_eV_from_528_eV": {"r²SCAN, whole hole": "0.00 0.00 0.00 0.00 0.00 0.00 0.00 0.01 0.03 0.07 0.16 0.30 0.44 0.67 0.90 1.02 0.92 0.78 0.77 0.87 1.03 1.13 1.16 1.08 0.99 0.92 0.79 0.65 0.55 0.48 0.46 0.45 0.39 0.35 0.35 0.29 0.24 0.23 0.26 0.29 0.31", "r²SCAN, half a hole": "0.00 0.00 0.00 0.00 0.00 0.00 0.01 0.02 0.05 0.11 0.19 0.29 0.41 0.58 0.76 0.85 0.77 0.66 0.66 0.80 0.93 0.94 0.97 1.07 1.17 1.19 1.14 1.13 1.03 0.83 0.73 0.64 0.54 0.52 0.44 0.33 0.29 0.31 0.34 0.36 0.37", "LAK, whole hole": "0.00 0.00 0.00 0.00 0.00 0.00 0.00 0.01 0.02 0.06 0.14 0.27 0.44 0.67 0.88 1.00 0.96 0.83 0.77 0.82 0.96 1.09 1.14 1.06 0.98 0.91 0.78 0.64 0.54 0.47 0.45 0.44 0.39 0.34 0.34 0.31 0.25 0.22 0.25 0.28 0.30"}, "peaks_in_eV_(and_Mb)": {"r²SCAN, whole hole": "535.5 (1.02), 538.9 (1.16)", "r²SCAN, half a hole": "535.5 (0.85), 540.3 (1.19)", "LAK, whole hole": "535.6 (1.01), 538.9 (1.14)"}, "edge_eV": {"r²SCAN, whole hole": 533.34, "r²SCAN, half a hole": 533.3, "LAK, whole hole": 533.42}, "mean_energy_eV": {"r²SCAN, whole hole": 539.3, "r²SCAN, half a hole": 539.95, "LAK, whole hole": 539.31}}, "change_from_the_perfect_film_eV": {"edge": {"r²SCAN, whole hole": 1.61, "r²SCAN, half a hole": 1.69, "LAK, whole hole": 1.77}, "mean energy": {"r²SCAN, whole hole": 0.88, "r²SCAN, half a hole": 1.38, "LAK, whole hole": 0.94}}, "run_times": ["r²SCAN ground state, with core levels and field gradients, in VASP, 2 runs (168 to 169 atoms): 627 to 706 s each on 16 vCPUs (AMD EPYC, Intel Xeon).", "r²SCAN single point with a core hole, and its absorption at that density, in VASP, 2 runs (168 to 169 atoms): 2,411 to 2,987 s each on 16 vCPUs (AMD EPYC, Intel Xeon).", "r²SCAN single point with half a core hole, and its absorption at that density, in VASP, 2 runs (168 to 169 atoms): 2,107 to 2,203 s each on 16 vCPUs (AMD EPYC, Intel Xeon).", "LAK single point with a core hole, and its absorption at that density, in VASP, 2 runs (168 to 169 atoms): 2,635 to 3,242 s each on 16 vCPUs (AMD EPYC, Intel Xeon).", "LAK ground state, with core levels and field gradients, in VASP, 2 runs (168 to 169 atoms): 502 to 614 s each on 16 vCPUs (Intel Xeon)."]}